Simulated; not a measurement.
{"formula": "LiIn2TiCl6", "space_group": "P-1", "property": "refractive index and optical absorption", "method": {"name": "r²SCAN+U by independent particles, moved to HSE06's gap, without excitons, local fields, phonons or spin–orbit coupling", "program": "dft", "known_error": "We have no test on magnets, and in our tests on 54 other crystals with direct gaps over 1.2 eV, it missed the refractive index measured below the gap by 3% on average."}, "notes": ["In a magnet one shift for all transitions is crude, and those within an ion's own shell, which colour many such crystals, are missing.", "Spin–orbit coupling, which is left out, may change the gap and this spectrum.", "The onsets share the error of HSE06's gap. In our tests on 44 magnetic insulators of 3d metals, HSE06 missed the measured gap, mostly an edge of absorption, by 0.7 eV on average, and was usually too wide.", "The remaining notes are on the crystal's structure and ground state.", "In our tests on five chlorides and bromides, the gap in r²SCAN with a U was up to 1.5 eV too narrow.", "r²SCAN+U can choose the wrong magnetic order, or give one to a crystal that really has none.", "A U can give moments to a compound with one d electron that really has none, as it does the metal SrVO₃, and VO₂, whose ions really pair.", "With a U, an order of the d orbitals can distort a crystal far more than it really does."], "caution": "Some of these results are doubtful; see the notes after them.", "structure": {"cell": {"a": 6.924, "b": 6.939, "c": 7.055, "alpha": 118.89, "beta": 119.22, "gamma": 90.62}, "sites": [["Li", "1a", 0, 0, 0], ["In", "2i", 0.2528, 0.7641, 0.5168], ["Ti", "1e", 0.5, 0.5, 0], ["Cl", "2i", 0.2274, 0.3055, 0.0176], ["Cl", "2i", 0.245, 0.2474, 0.5177], ["Cl", "2i", 0.2946, 0.7873, 0.9995]], "relaxed_in": "r²SCAN+U (U = 1.4 eV on Ti)", "starting_structure": "a calculated one from the Alexandria database"}, "values": {"refractive_index_at_long_wavelengths": 2.02, "electronic_permittivity": 4.07, "refractive_index_at_589_nm": 2.09, "refractive_index_at_589_nm_by_polarisation": {"at 34° from b": 2.07, "at 45° from c": 2.09, "at 33° from a": 2.12}, "birefringence_at_long_wavelengths": 0.044, "birefringence_at_589_nm": 0.054, "abbe_number": null, "onset_of_direct_absorption_at_1_per_μm_eV": 3.32, "onset_above_band_gap_eV": 0.82, "onset_of_direct_absorption_at_10_per_μm_eV": 4.69, "direct_absorption_at_589_nm_per_μm": 0, "efficiency_of_an_ideal_solar_cell_0.5_μm_thick_by_direct_absorption_percent": 2.7}, "ground_state": {"method": "r²SCAN+U", "program": "dft", "energy_above_hull_meV_per_atom": 2, "magnetic_order": "antiferromagnetic"}, "notes_on_the_results": {"notes": ["Every transition is moved up by 0.91 eV, which makes the least direct gap 2.69 eV, as in HSE06. The band gap in HSE06 is 2.50 eV, and without phonons nothing is absorbed between the two.", "The transition across r²SCAN+U's least direct gap is forbidden or nearly so: its Kane energy 2|p|²/m is under 0.01 eV. The first transition at that point whose mean Kane energy is 1 eV or more lies 1.97 eV higher.", "Direct absorption that is under 1 per μm, but can still matter in a thick piece, begins at the least direct gap of 2.69 eV.", "Some polarisation reaches 1 per μm at 2.74 eV, but from 2.81 to 3.29 eV none does, and only at 3.36 eV do they all. The first polarisation lies nearly perpendicular to the ab plane and the last at 33° from b, 83° apart. In between, the strongest absorption falls back to 0.00 per μm, at 2.97 eV.", "Up to 10 eV, the mean ε₂, smoothed by 0.1 eV, has peaks of 0.61 at 3.5 eV, 0.59 at 4.1 eV, 6.0 at 5.8 eV and 6.9 at 6.7 eV.", "The mean index rises by 0.0647 from 656 to 486 nm, for an Abbe number of 16.9, which doesn't count, since the crystal absorbs at or near those wavelengths.", "Sunlight (AM1.5G) offers 6.2 mA/cm² above the band gap of 2.50 eV, of which a film 500 nm thick on a mirror, with no reflection at its front, absorbs 1.4 by direct transitions. With only the radiative loss of a perfect absorber with that gap, a film's efficiency would be 2.7%.", "A weaker band lies below the main absorption, and the onset at 1 per μm may be either's.", "The remaining notes are on the crystal's structure and ground state.", "The crystal's relaxation began in space group R-3 with 10 atoms in the primitive cell, and didn't keep that symmetry."]}, "run_times": {"this_property": ["HSE06 single point with band energies (20 atoms, 18 k-points, bands at 7 k-points, spin-polarised): 60 s on 16 vCPUs (Intel Xeon).", "r²SCAN+U single point with independent-particle optics (20 atoms, 90 k-points, 45-point k-mesh for the optics, 183 bands, k·p interpolation between the k-points, spin-polarised): 80 s on 16 vCPUs (Intel Xeon).", "r²SCAN+U single point with independent-particle optics (20 atoms, 90 k-points, 1 k-point for the optics, 45 empty bands, spin-polarised): 92 s on 16 vCPUs (Intel Xeon).", "Together these used 62 vCPU-minutes."]}}